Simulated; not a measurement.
{"formula": "ScIr7", "space_group": "Fm-3m", "property": "optical response and colour of a metal", "method": {"name": "r²SCAN", "program": "dft", "known_error": "In our tests on 21 metals, its reflectance near 633 nm missed the measured one by 4 percentage points in the median, but by 19 to 28 in copper, TiN and AuAl₂, and in an earlier test by 38 in VN."}, "notes": ["The spectrum is that of independent particles, without local fields or spin–orbit coupling. The free electrons' damping isn't calculated, but taken as 0.1 eV. The transitions between bands are smeared by 0.1 eV, and their lifetimes, which would smooth peaks and dips, are left out.", "A reflectance is a flat surface's at normal incidence, and the colour is that of its mirror reflection in daylight. They and ε are means over polarisations. The film is free-standing and has that mean ε, and the sunlight is AM1.5G. The sphere is far smaller than the wavelength, and a value for a range is a mean over photon energy.", "The lowest plasmon is taken as the first energy at which ε₁ rises through zero with an ε₂ under 2, or under 5 if that zero is sharp. The strongest peak of energy loss can lie far higher. Over 8 eV ε₁ often grazes zero, so the plasmon can be many eV wide, and another zero could have counted. Its energy hasn't been tested against measurement."], "structure": {"cell": {"a": 7.748}, "sites": [["Sc", "4a", 0, 0, 0], ["Ir", "4b", 0.5, 0.5, 0.5], ["Ir", "24d", 0, 0.25, 0.25]], "relaxed_in": "r²SCAN", "starting_structure": "a calculated one from the Alexandria database"}, "values": {"unscreened_plasma_energy_of_free_electrons_eV": 7.38, "lowest_plasmon_eV": 13.62, "interband_onset_eV": null, "reflectance_percent": {"450 nm": 68, "550 nm": 71, "633 nm": 71, "650 nm": 72}, "permittivity_at_633_nm": {"ε1": -16, "ε2": 31}, "interband_ε2": {"0.5 eV": 140, "0.75 eV": 113, "1 eV": 55, "1.25 eV": 46, "1.5 eV": 38, "2 eV": 31, "3 eV": 15, "5 eV": 9.9}, "plasmonic_quality_−ε1/ε2_at_633_nm": 0.53, "colour_CIELAB": {"L*": 87, "a*": 0, "b*": 2, "C*": 2}, "sunlight_absorbed_by_an_opaque_piece_percent": 24, "daylight_through_a_10_nm_film_percent": 13, "absorption_of_a_small_sphere_in_water_um2_per_um3": {"400 to 700 nm": 10, "700 to 1350 nm": 2.3}, "mean_interband_ε2_from_800_to_2500_nm": 74}, "ground_state": {"method": "r²SCAN", "program": "dft", "energy_above_hull_meV_per_atom": 0, "magnetic_order": "none"}, "notes_on_the_results": {"notes": ["With the transitions between bands, the lowest plasmon lies at 13.62 eV, where the mean ε₁ rises through zero and ε₂, with the free electrons' part, is 1.9.", "The mean ε₂ of the transitions between bands is already over 1 at 0.3 eV, the lowest energy that is looked at, so no onset is given. A clear window, in which it stays under 1 just above the plasmon, is looked for only where the plasmon lies under 5 eV.", "The absorption of a small sphere of it in water has no strong, clear peak between 0.5 and 5 eV, but rises to 51 μm² per μm³ by 5 eV. The sphere's plasmon needs ε₁ near −3.5 and a small ε₂."]}, "run_times": {"this_property": ["r²SCAN single point with independent-particle optics (8 atoms, 8×8×8 k-mesh, 77 empty bands, k·p interpolation between the k-points): 8.3 min on 4 vCPUs (AMD EPYC)."]}}